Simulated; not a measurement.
{"material": "amorphous SiO₂/largely crystalline HfO₂ with an oxide layer of 75% Zr and 25% Pr", "family": "dipole layers between amorphous silica and largely crystalline hafnia", "design": {"dopant": "Pr", "codopant": "Zr", "share": 75}, "added_cations_1e14_per_cm2": {"Pr": 1.81, "Zr": 5.44}, "method": "Learned potentials made this structure. NEP89 quenched the two films, and PET-MAD relaxed them, and then, with every mass set to 25 u, melted the middle of the stack at 5000 K, held it at 3200 K for 4.5 ps, cooled it to 1400 K in 9 ps and then to 100 K, and relaxed it. r²SCAN in our DFT code at 500 eV (PAW, Γ point, dipole correction) then relaxed it for up to 12 steps, towards 0.12 eV/Å. Atoms tagged 0 stayed where the potentials put them, and those tagged 2 moved as one body. The undoped stacks' and crystalline oxides' values were calculated beforehand in our DFT code, with the same PAW files. A threshold shift is the vacuum step of a blank, which is the same stack with a layer of HfO₂, less this stack's. The learned potential is poor for open 4f shells, so it melted La in place of Pr, and only the DFT relaxation tells the two apart. There Pr is trivalent, with its 4f electrons held in the core, so their levels are left out of the gap.", "check_against_measurements": "This method missed its check: for six elements, differences between mean shifts were 0.32 V off, where 0.25 was allowed and predicting no change gives 0.44. That supports a large change's direction, and not its size. The other quantities are unchecked. No measured shift was compared for Pr. No measured shift was compared for Zr.", "limits": "There is no silicon channel, gate metal or fixed charge, and the layer was put at the interface by hand. The potentials have no explicit long-range electrostatics. PET-MAD's energies favour large dipoles more than r²SCAN's do, so it probably exaggerates differences between layers. The slab's free faces can set its gap. The melt's height is fixed by an assumed volume for each oxide, which the added thickness mostly repeats.", "note": "This is one small glass. Its step scatters from glass to glass by 0.6 to 1.2 V, depending on the layer, so only the mean of many is a prediction. A state's shares are as our DFT code divides it among the atoms, and another division would give other shares.", "caution": "Some of these results are doubtful; see the notes after them.", "zero_of_the_shifts": "The blank only adds HfO₂ to HfO₂, which should shift nothing, yet its vacuum step lies 0.26 ± 0.05 V from that of the stack with no layer, for an unknown cause. So the zero of these shifts is unsure by about that much, and those from the blank were mostly more negative than the measured ones.", "threshold_shift_of_all_cells_V": {"mean": -0.261, "standard_error": 0.068, "cells": 128, "mean_from_the_stack_with_no_layer": 0.004}, "r2SCAN": {"vacuum_step_hafnia_less_silica_eV": -1.005, "slab_gap_eV": 4.285, "highest_filled_state_shares": {"O": 0.95, "Si": 0.0, "Hf": 0.03, "Zr": 0.01, "Pr": 0.0}, "lowest_empty_state_shares": {"O": 0.4, "Si": 0.0, "Hf": 0.48, "Zr": 0.1, "Pr": 0.01}, "threshold_shift_V": 0.257, "largest_force_left_eV_per_angstrom": 0.116, "dopants": {"Pr": {"effective_coordination_number": 4.46, "oxygen_bond_angstrom": 2.365, "share_of_its_oxygens_on_Si": 0.45, "share_of_its_oxygens_on_Hf": 0.36}, "Zr": {"effective_coordination_number": 4.77, "oxygen_bond_angstrom": 2.041, "share_of_its_oxygens_on_Si": 0.31, "share_of_its_oxygens_on_Hf": 0.54}}, "Si_O_Si_bridges": 44, "oxygens_on_one_Si": 8, "O_O_bonds": 0}, "structure_from_the_learned_potentials": {"cell_angstrom": [10.5, 10.5, 29.0], "elements": "O Si Si O Si Si O O O O O O O O Si Si O Si O O Si O Si O O O O O O O O O Si Si Si Si O Si O O O O O O O O O Si Si Si O O Si O Si Si Si O O Si O Si O O O O O O O O Si O O O O Hf O Hf Hf O O Hf O O Hf O O O O O O O O O Hf O O O O Hf Hf O Hf Hf Hf O O Hf O Hf O O Hf Hf Hf O Hf O Hf Hf O Hf O O O O O O O O O O O O Hf O O Hf O O Hf Hf O O O Zr O O Zr O Zr O O O Zr O Zr O Zr O O O O Pr O O Pr", "tags": "00111101010010011110101010000111100000111001111110000100010111100000100121211221211121122222111212121221122221222221121211111112212111122221121211111111111111111111111", "positions_angstrom": [[3.792, 8.636, 7.572], [7.759, 6.128, 5.84], [9.93, 1.144, 9.361], [6.044, 9.117, 12.178], [0.223, 8.623, 8.899], [2.219, 9.399, 10.947], [2.529, 9.743, 5.643], [4.232, 5.16, 9.805], [0.84, 8.974, 7.447], [9.731, 7.341, 8.92], [9.82, 1.981, 7.975], [0.315, 0.647, 5.955], [1.414, 8.374, 9.99], [5.934, 2.507, 5.549], [5.158, 8.145, 8.314], [4.261, 3.581, 13.731], [8.409, 3.362, 11.753], [3.175, 1.214, 8.974], [1.695, 0.495, 14.432], [5.305, 6.587, 7.931], [1.198, 0.812, 12.92], [7.894, 6.068, 7.45], [4.85, 5.254, 11.295], [7.062, 10.428, 5.503], [6.738, 3.104, 9.471], [6.581, 5.103, 5.391], [7.075, 1.338, 7.701], [5.059, 8.904, 5.266], [7.426, 7.683, 5.43], [5.097, 8.366, 9.869], [3.432, 8.802, 11.857], [5.915, 0.936, 10.49], [7.567, 4.037, 10.474], [0.003, 4.905, 5.978], [1.467, 10.311, 6.728], [2.9, 5.617, 5.772], [6.392, 8.9, 7.571], [5.436, 4.038, 5.857], [3.946, 4.393, 12.326], [4.896, 6.729, 11.922], [0.615, 1.838, 10.182], [0.161, 3.307, 5.825], [8.515, 2.015, 5.652], [6.441, 4.849, 11.348], [1.168, 9.905, 12.093], [1.284, 4.064, 11.554], [2.934, 2.635, 9.754], [8.847, 1.769, 11.964], [6.102, 1.631, 9.025], [7.073, 1.446, 6.083], [10.377, 5.223, 7.577], [4.625, 1.343, 8.281], [3.629, 8.592, 5.937], [8.617, 5.0, 9.694], [6.535, 8.962, 5.932], [9.963, 1.967, 6.355], [4.356, 5.309, 8.196], [5.376, 2.497, 13.344], [9.2, 5.596, 5.257], [1.782, 2.705, 10.916], [2.96, 0.021, 10.056], [4.935, 8.265, 11.463], [10.009, 10.037, 9.244], [1.372, 5.433, 5.304], [4.016, 4.548, 5.185], [2.956, 5.472, 7.398], [5.168, 4.098, 7.472], [2.117, 0.875, 7.802], [8.712, 1.257, 10.434], [3.246, 7.139, 5.365], [9.157, 5.873, 8.43], [4.18, 1.796, 16.646], [4.25, 7.469, 23.815], [5.124, 10.406, 14.358], [0.753, 10.283, 23.77], [5.813, 10.483, 19.738], [3.487, 5.919, 17.81], [0.752, 3.663, 22.28], [4.253, 8.915, 22.293], [1.027, 8.268, 16.062], [6.004, 5.078, 21.798], [2.676, 5.156, 19.576], [6.026, 6.862, 18.107], [5.361, 9.604, 17.966], [4.251, 3.662, 22.282], [0.699, 2.826, 16.468], [0.899, 6.259, 19.228], [6.004, 10.328, 21.808], [0.751, 5.029, 23.755], [7.75, 10.283, 23.769], [7.754, 5.03, 23.755], [2.502, 5.077, 21.799], [7.757, 3.996, 20.095], [8.018, 6.47, 19.385], [2.353, 10.358, 19.611], [7.749, 2.225, 23.811], [2.815, 3.23, 14.368], [7.749, 7.47, 23.813], [2.457, 8.765, 18.28], [6.001, 6.325, 23.385], [4.221, 7.842, 18.466], [4.25, 2.223, 23.813], [0.752, 8.917, 22.295], [0.658, 2.471, 18.616], [7.797, 2.703, 17.798], [2.503, 2.548, 21.998], [9.502, 7.802, 22.003], [7.752, 8.916, 22.294], [9.501, 10.329, 21.813], [6.145, 5.373, 19.675], [6.001, 7.802, 22.002], [2.501, 10.329, 21.81], [9.501, 6.324, 23.385], [9.5, 1.082, 23.394], [2.501, 6.325, 23.385], [9.696, 6.422, 17.155], [9.567, 5.246, 19.7], [0.752, 2.225, 23.809], [9.531, 10.253, 19.667], [6.001, 1.078, 23.392], [0.681, 9.045, 20.094], [7.893, 7.411, 17.318], [9.638, 3.932, 18.189], [4.22, 9.138, 20.183], [0.765, 3.881, 20.188], [4.42, 3.946, 20.124], [6.342, 1.742, 18.97], [9.501, 2.55, 21.999], [4.256, 10.281, 23.767], [1.486, 5.312, 15.478], [4.253, 5.029, 23.755], [4.317, 6.485, 20.036], [3.981, 1.124, 19.68], [0.744, 1.067, 20.058], [0.615, 7.878, 17.906], [9.502, 5.077, 21.797], [6.0, 2.55, 21.998], [7.75, 3.664, 22.28], [2.502, 7.803, 22.003], [1.823, 0.869, 17.779], [4.482, 2.646, 18.469], [2.502, 1.08, 23.392], [7.652, 9.598, 20.119], [0.752, 7.469, 23.814], [9.222, 1.405, 18.513], [5.88, 0.593, 12.572], [5.941, 4.165, 17.922], [1.819, 6.731, 13.12], [2.304, 1.764, 15.949], [7.104, 6.112, 15.878], [10.254, 4.683, 16.141], [2.291, 1.74, 12.158], [9.846, 4.731, 14.101], [10.24, 1.549, 12.78], [1.327, 4.958, 13.471], [7.398, 8.929, 16.188], [5.147, 5.837, 16.387], [8.35, 3.643, 16.052], [6.037, 10.328, 16.125], [9.396, 8.85, 18.164], [2.555, 3.441, 18.393], [7.095, 1.424, 16.447], [4.381, 7.641, 16.11], [2.574, 8.267, 14.599], [5.052, 4.63, 14.723], [7.737, 1.132, 12.932], [7.481, 4.186, 14.155]]}, "structure_after_r2SCAN": {"cell_angstrom": [10.5, 10.5, 29.0], "elements": "O Si Si O Si Si O O O O O O O O Si Si O Si O O Si O Si O O O O O O O O O Si Si Si Si O Si O O O O O O O O O Si Si Si O O Si O Si Si Si O O Si O Si O O O O O O O O Si O O O O Hf O Hf Hf O O Hf O O Hf O O O O O O O O O Hf O O O O Hf Hf O Hf Hf Hf O O Hf O Hf O O Hf Hf Hf O Hf O Hf Hf O Hf O O O O O O O O O O O O Hf O O Hf O O Hf Hf O O O Zr O O Zr O Zr O O O Zr O Zr O Zr O O O O Pr O O Pr", "tags": "00111101010010011110101010000111100000111001111110000100010111100000100121211221211121122222111212121221122221222221121211111112212111122221121211111111111111111111111", "positions_angstrom": [[3.792, 8.636, 7.572], [7.759, 6.128, 5.84], [9.92, 1.15, 9.36], [6.073, 9.156, 12.176], [0.215, 8.634, 8.9], [2.228, 9.451, 10.913], [2.529, 9.743, 5.643], [4.187, 5.215, 9.788], [0.84, 8.974, 7.447], [9.73, 7.343, 8.922], [9.82, 1.981, 7.975], [0.315, 0.647, 5.955], [1.428, 8.412, 9.973], [5.934, 2.507, 5.549], [5.158, 8.145, 8.314], [4.236, 3.651, 13.611], [8.3, 3.375, 11.758], [3.169, 1.254, 8.956], [1.656, 0.596, 14.334], [5.305, 6.587, 7.931], [1.161, 0.924, 12.828], [7.894, 6.068, 7.45], [4.817, 5.331, 11.256], [7.062, 10.428, 5.503], [6.695, 3.124, 9.451], [6.581, 5.103, 5.391], [7.075, 1.338, 7.701], [5.059, 8.904, 5.266], [7.426, 7.683, 5.43], [5.113, 8.384, 9.863], [3.455, 8.876, 11.82], [5.92, 0.921, 10.434], [7.529, 4.051, 10.446], [0.003, 4.905, 5.978], [1.467, 10.311, 6.728], [2.9, 5.617, 5.772], [6.392, 8.9, 7.571], [5.436, 4.038, 5.857], [3.87, 4.467, 12.225], [4.904, 6.784, 11.925], [0.636, 1.825, 10.14], [0.161, 3.307, 5.825], [8.515, 2.015, 5.652], [6.412, 4.921, 11.284], [1.181, 9.99, 12.043], [1.222, 4.173, 11.39], [2.918, 2.698, 9.679], [8.772, 1.787, 11.96], [6.094, 1.642, 8.997], [7.073, 1.446, 6.083], [10.377, 5.223, 7.577], [4.625, 1.343, 8.281], [3.629, 8.592, 5.937], [8.614, 4.993, 9.69], [6.535, 8.962, 5.932], [9.963, 1.967, 6.355], [4.356, 5.309, 8.196], [5.362, 2.597, 13.175], [9.2, 5.596, 5.257], [1.749, 2.796, 10.826], [2.984, 0.078, 10.052], [4.96, 8.32, 11.458], [9.983, 10.04, 9.246], [1.372, 5.433, 5.304], [4.016, 4.548, 5.185], [2.956, 5.472, 7.398], [5.168, 4.098, 7.472], [2.117, 0.875, 7.802], [8.699, 1.319, 10.409], [3.246, 7.139, 5.365], [9.157, 5.873, 8.43], [4.131, 1.878, 16.444], [4.128, 7.692, 23.52], [4.84, 10.512, 14.171], [0.631, 10.507, 23.476], [5.702, 10.698, 19.463], [3.395, 6.099, 17.532], [0.63, 3.887, 21.986], [4.131, 9.138, 21.998], [0.913, 8.402, 15.78], [5.882, 5.302, 21.504], [2.558, 5.344, 19.271], [5.914, 7.07, 17.821], [5.251, 9.788, 17.718], [4.129, 3.886, 21.988], [0.556, 2.968, 16.217], [0.796, 6.446, 18.914], [5.882, 10.552, 21.514], [0.629, 5.252, 23.46], [7.628, 10.506, 23.475], [7.632, 5.253, 23.461], [2.38, 5.3, 21.505], [7.638, 4.223, 19.811], [7.902, 6.689, 19.104], [2.241, 10.554, 19.343], [7.627, 2.448, 23.516], [2.801, 3.321, 14.254], [7.627, 7.693, 23.519], [2.345, 8.95, 18.014], [5.879, 6.548, 23.09], [4.105, 8.049, 18.206], [4.128, 2.446, 23.519], [0.63, 9.14, 22.001], [0.521, 2.656, 18.359], [7.692, 2.895, 17.476], [2.381, 2.772, 21.703], [9.38, 8.025, 21.709], [7.63, 9.139, 21.999], [9.379, 10.552, 21.519], [6.039, 5.586, 19.39], [5.879, 8.025, 21.708], [2.379, 10.553, 21.516], [9.379, 6.547, 23.091], [9.378, 1.305, 23.1], [2.379, 6.548, 23.09], [9.565, 6.609, 16.887], [9.45, 5.46, 19.401], [0.63, 2.448, 23.515], [9.409, 10.452, 19.369], [5.879, 1.301, 23.097], [0.555, 9.25, 19.798], [7.78, 7.645, 17.037], [9.514, 4.129, 17.909], [4.11, 9.349, 19.902], [0.65, 4.089, 19.89], [4.303, 4.156, 19.839], [6.246, 1.944, 18.682], [9.379, 2.773, 21.705], [4.134, 10.504, 23.472], [1.427, 5.39, 15.258], [4.131, 5.252, 23.461], [4.193, 6.691, 19.758], [3.88, 1.33, 19.419], [0.62, 1.267, 19.801], [0.499, 8.08, 17.607], [9.38, 5.3, 21.503], [5.878, 2.773, 21.704], [7.628, 3.888, 21.986], [2.38, 8.026, 21.708], [1.718, 1.042, 17.562], [4.39, 2.842, 18.218], [2.38, 1.303, 23.098], [7.536, 9.796, 19.827], [0.63, 7.693, 23.52], [9.11, 1.607, 18.227], [5.809, 0.656, 12.479], [5.839, 4.374, 17.634], [1.822, 6.942, 12.94], [2.226, 1.954, 15.776], [6.988, 6.366, 15.571], [10.154, 4.856, 15.894], [2.252, 1.865, 12.09], [9.772, 5.072, 13.844], [10.195, 1.628, 12.726], [1.271, 5.19, 13.266], [7.222, 9.147, 15.922], [5.031, 6.045, 16.138], [8.256, 3.843, 15.748], [5.867, 10.557, 15.904], [9.279, 9.069, 17.85], [2.451, 3.616, 18.073], [7.009, 1.6, 16.155], [4.247, 7.842, 15.84], [2.554, 8.593, 14.363], [5.017, 4.745, 14.548], [7.688, 1.061, 12.878], [7.428, 4.662, 13.895]]}, "notes_on_the_results": {"known_limit": "Where our DFT code holds a lanthanide's 4f shell in the core, it uses pslibrary's PAW files with an added f projector. That projector was set by agreement with VASP, so a repeat in VASP isn't wholly independent. "}, "run_times": ["melt and quench of 2 cells with the learned potential PET-MAD, 64 runs (167 atoms): 2,138 to 7,939 s each on 4 vCPUs (AMD EPYC, Intel Xeon).", "r²SCAN relaxation in our DFT code, 128 runs (167 atoms): 136 to 1,283 s each on 16 vCPUs (AMD EPYC, Intel Xeon).", "HSE06 single point in our DFT code, 4 runs (167 atoms): 531 to 1,352 s each on 16 vCPUs (AMD EPYC, Intel Xeon)."]}